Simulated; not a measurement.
{"formula": "Ti2GeSi", "space_group": "P2_1/m", "property": "dilute substitutional solute", "of": {"solute": "Au"}, "method": {"name": "r²SCAN supercell, relaxed in a fixed cell and corrected for its strain", "program": "dft", "known_error": "In pure non-magnetic metals, plain r²SCAN missed 22 measured heats of solution by 0.13 eV on average and up to 0.5, 32 changes of volume by 0.6 Å³ and up to 3.8, with transition metals' the worst, and 18 bindings with a vacancy by 0.07 eV and up to 0.2, and all three heats at saturation were 0.3 to 0.7 eV too high; no compound was checked."}, "notes": ["One atom of Au took the place of one of Ge or Si or Ti in a supercell of 64 atoms that repeats every 10.1 Å, and the atoms were relaxed in the fixed cell. Each of four unlike sites was calculated.", "No site between the atoms was calculated. Each relaxation kept its starting symmetry, so a lower form with less would have been missed. Zero-point motion and the entropy of vibrations are left out.", "An element's sites are numbered in the order in which the structure lists them."], "structure": {"cell": {"a": 5.04, "b": 3.675, "c": 6.623, "beta": 90.23}, "sites": [["Ti", "2e", 0.126, 0.25, 0.1672], ["Ti", "2e", 0.3637, 0.25, 0.6872], ["Ge", "2e", 0.8379, 0.25, 0.5505], ["Si", "2e", 0.6421, 0.25, 0.043]], "relaxed_in": "r²SCAN", "starting_structure": "an ordered model of a disordered alloy, made by putting other elements into a structure from the Materials Project or the Crystallography Open Database and relaxing it with the learned potential PET-OMat"}, "values": {"replaces": "Ge", "heat_of_solution_from_its_element_eV": 0.99, "chemical_potential_of_the_replaced_atom_for_that_heat_from_its_element_eV": 0.0, "heat_of_solution_at_saturation_eV": 1.05, "change_of_volume_Å3_per_solute_atom": 5.9}, "ground_state": {"method": "r²SCAN", "program": "dft", "energy_above_hull_meV_per_atom": 15, "magnetic_order": "none"}, "notes_on_the_results": {"notes": ["Its heat of solution on Ge is 0.99 eV, counted from fcc Au (space group Fm-3m). That is for the growth of the host that favours the solute most, with a chemical potential, counted from the element at 0 K, of 0.00 eV for Ge, in equilibrium with solid Ti₅Ge₄ from the Materials Project and solid TiSi from the Materials Project. It would be 1.11 eV on Si, 1.84 eV on Ti1 and 2.06 eV on Ti2, in the growth that favours each. At saturation the heat on Ge is 1.05 eV, with chemical potentials, counted from the elements at 0 K, of −0.06 eV for Au and 0.00 eV for Ge, in equilibrium with solid Ti₅Ge₄ from the Materials Project, solid TiSi from the Materials Project and solid TiAu₂ from the Materials Project. The higher that is, the less dissolves.", "Relaxing moves the nearest atoms: 2 Ge by 0.01 Å inwards on average; 7 Ti by 0.05 Å outwards on average. By the cell's stress and the host's bulk modulus, each atom of Au would swell the crystal by 5.9 Å³, or 38% of a mean atom's volume. For the fixed cell's strain, 0.01 eV has been taken off its energy there. No moment was put on the solute."]}, "run_times": {"this_property": ["Choice of a supercell: 3 s on 16 vCPUs (AMD EPYC).", "r²SCAN single point, 11 runs: from 10 s (8 atoms, 1,152 k-points) to 3.0 min (64 atoms, 144 k-points) on 16 vCPUs (AMD EPYC), summing to 17 min.", "r²SCAN relaxation in a fixed cell, 8 runs (64 atoms, 18 k-points): from 43 s (4 steps) to 70 s (6 steps) on 16 vCPUs (AMD EPYC), summing to 7.3 min.", "Together these used 6.4 vCPU-hours.", "Its runs, timed or not, include those on the perfect crystal, but not any shared ones behind its elements' energies and its competing phases."]}}